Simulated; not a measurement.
{"what": "One H atom of 5 eV hits bare Cu(111), along the normal, as an ion from a plasma would", "aimed_at": "a point 0.1 Å from the highest Cu atom", "series": "Other records change one of the energy, the projectile, the angle, the aim and the surface.", "method": "Born–Oppenheimer dynamics on r²SCAN forces from plane-wave PAW DFT in VASP, at a cutoff of 400 eV, with the PAW files Cu and H_GW, the Γ point, Gaussian smearing of 0.2 eV and no dipole correction. Our script moved the atoms by velocity Verlet, with a varying time step. The slab was relaxed in r²SCAN, to forces of 0.03 eV/Å, and starts at rest, with no thermal or zero-point motion. The H arrives as a neutral atom with 5 eV far from the surface, and stands for an ion that has been neutralised on its way in. It starts 1.3 Å beyond a bond's length, without spin, which the metal would soon quench, and at the speed that gives the total energy of the spin-polarised atom far away. The atoms at the slab's back are on weak springs, with friction and a mass of at least 16 daltons, so that they take up the shock as a deep solid would. Atoms over 5.2 Å to the side of the first contact have a weaker friction, which takes up what would have spread sideways, unless the projectile has touched them or they're off their sites. Spin-polarised states are tried as atoms come loose, but only for H and for those with two or more unpaired electrons when free, and not always for fast ones, which can be taken out from 1 Å beyond a bond's length. If a trial's state is lower, and the atom or group that gains the moment is loose, that gets the difference back as motion, having been pulled back by too high a state. Otherwise the difference is lost. Whatever comes clear of the slab is taken out of the cell, and its energy is corrected for the rest of its way by calculating it and the slab apart. The run ends 60 fs after the last atom had 1 eV or was on its way out, or at a limit of time or steps. It goes on for up to 510 fs after the hardest collision while a halogen, or a projectile heavier than He, is driven in and most of the energy is potential, since it may then rebound. If a bond has changed, an atom other than H is over 2 Å from its place, or the slab has gained or lost an atom, it's then relaxed with its back held, which is a sudden quench.", "surface": "The slab was cut from the bulk crystal, with 5 atomic layers. The lowest 2 are held at the bulk's places. For this impact it was repeated sideways, to 2.58 times the area. The cell is Cu₁₅₅, over 170 Å², and 8.2 Å thick. Here only 31 atoms count as its back, and the rest are free.", "known_errors": "This is one trajectory, and no yield or mean. The first collision changes smoothly with the aim and the energy, but what leaves and what damage stays can change wholly with a shift of a few tenths of an Å, as a real surface's vibrations would bring. The surface is undamaged, where one under a plasma is soon disordered. The electrons stay in their ground state, so an ion's neutralisation energy and any heating of the electrons are left out. For H on a metal the loss to the electrons may well be larger than the loss to the atoms that is calculated here: in simulations with electronic friction, H of 2.76 eV on W(110) gave the atoms only 3 to 16% of its mean loss (Martin-Barrios et al., Phys. Chem. Chem. Phys. 24, 20813 (2022)). The usual cells' sizes and frictions were tested with the learned potential NEP89 and a ZBL repulsion, on 780 impacts of Ar at 25 to 75 eV on 13 surfaces, against cells of about 800 to 1,500 atoms, which for the amorphous ones were wider but no deeper. The projectile's fate was the same in 97%, and the energy that it kept differed by a mean 0.4% of the impact's. Where either cell lost an atom off its top, both lost as many in about 70%. The counts of broken bonds differed by 28% of their mean. This sort of impact hasn't been checked against measurements.", "doubts": ["Some of these results are doubtful; see the notes after them."], "depths": "Depths count down from the host's top, which is the highest atom of its own elements in the slab at rest, outside any loose molecule, and are negative above that. Bonds are judged by distance.", "first_atoms_near_the_line_of_flight_in_r²SCAN": [{"atom": "Cu", "depth_Å": 0.0, "off_the_line_by_Å": 0.1, "bonded_to": "9 Cu", "its_shortest_bond_Å": 2.51, "Bader_charge_e": -0.03}, {"atom": "Cu", "depth_Å": 2.08, "off_the_line_by_Å": 1.36, "bonded_to": "12 Cu", "its_shortest_bond_Å": 2.52, "Bader_charge_e": 0.03}, {"atom": "Cu", "depth_Å": 2.08, "off_the_line_by_Å": 1.47, "bonded_to": "12 Cu", "its_shortest_bond_Å": 2.52, "Bader_charge_e": 0.03}, {"atom": "Cu", "depth_Å": 2.08, "off_the_line_by_Å": 1.53, "bonded_to": "12 Cu", "its_shortest_bond_Å": 2.51, "Bader_charge_e": 0.03}], "outcome_in_r²SCAN": "The H is reflected, and keeps 4.69 eV (93.8% of its energy). Nothing else leaves within 75 fs. No bond is left broken or new.", "the_trajectory_in_r²SCAN": {"fs": 75, "steps": 62, "the_projectile's_greatest_depth_Å": -0.9, "its_closest_approaches_Å": {"Cu": 0.91}, "what_came_clear": [{"what": "H", "through": "the top", "clear_after_fs": 12, "kinetic_energy_far_away_eV": 4.69, "degrees_from_the_normal": 17, "turned_by_degrees": 163, "cost_of_the_rest_of_its_way_when_taken_out_eV": 0.32}], "greatest_kinetic_energy_of_one_of_the_slab's_atoms_eV": {"Cu": {"in_the_trajectory": 0.35, "from_a_head-on_collision_of_two_free_atoms": 0.31}}, "where_the_energy_is_at_the_end_eV": {"the_motion_of_all_that_left": 4.69, "the_motion_of_all_that_stayed": 0.12, "potential_energy": 0.18, "taken_up_by_friction": 0.0, "lost_by_the_total's_error": 0.01}, "some_steps": {"columns": ["fs", "the projectile's depth, Å", "its kinetic energy, eV", "its nearest atom, Å", "the slab's kinetic energy, eV", "the potential energy, eV"], "rows": [[0.3, -2.81, 5.05, "Cu 2.81", 0.0, -0.06], [2.2, -2.18, 6.03, "Cu 2.18", 0.0, -1.06], [4.0, -1.54, 7.04, "Cu 1.55", 0.0, -2.1], [6.2, -0.9, 0.23, "Cu 0.91", 0.05, 4.73], [6.5, -0.9, 0.22, "Cu 0.91", 0.11, 4.68], [8.5, -1.44, 6.72, "Cu 1.49", 0.35, -2.12], [10.3, -2.05, 5.87, "Cu 2.13", 0.33, -1.21], [51.0, null, null, null, 0.07, 0.24]]}}, "the_hardest_collision": {"about": "The step with the greatest force on the projectile, before anything had left. Its potential energy counts from the slab at rest and the projectile far away, and is a single point in each method on r²SCAN's structures. ", "fs": 6.2, "depth_Å": -0.9, "nearest_atom": "Cu", "distance_Å": 0.91, "r²SCAN_force_eV_per_Å": 40.6, "the_projectile's_kinetic_energy_eV": 0.23, "potential_energy_eV": {"r²SCAN": 4.73, "r²SCAN+rVV10": 4.7, "PBEsol": 4.66, "RPBE": 5.12}, "the_methods'_spread": "0.46 eV, which is 9% of the impact's energy", "potential_energy_in_tests_eV": {"r²SCAN with more k-points": 4.71}}, "starting_structure": {"about": "36 atoms at and beneath the first contact, relaxed in r²SCAN. All places are in Cartesian Å, with x and y from the aim, and z from the host's top. The line of flight crosses x = y = 0 at z = 0.00.", "cell": [[13.081, 5.035, 0.0], [-10.901, 8.811, 0.0], [0.0, 0.0, 22.2]], "atoms": ["Cu -0.09 -0.03 0.00", "Cu 2.09 1.22 0.00", "Cu 2.09 -1.29 0.00", "Cu -0.09 2.49 0.00", "Cu -0.09 -2.56 0.00", "Cu -2.28 1.22 0.00", "Cu -2.27 -1.29 0.00", "Cu 4.27 -0.04 0.00", "Cu 2.09 3.74 0.00", "Cu 2.09 -3.81 0.00", "Cu -2.27 3.74 0.00", "Cu -2.28 -3.81 0.00", "Cu -4.45 -0.04 0.00", "Cu 4.27 2.48 0.00", "Cu 4.28 -2.56 0.00", "Cu -0.09 5.00 0.00", "Cu -0.09 -5.07 0.00", "Cu -4.45 2.49 0.00", "Cu 1.36 -0.03 -2.08", "Cu -0.82 1.22 -2.08", "Cu -0.82 -1.29 -2.08", "Cu 1.36 2.49 -2.08", "Cu 1.37 -2.55 -2.08", "Cu -3.00 -0.03 -2.08", "Cu 3.55 1.23 -2.08", "Cu 3.54 -1.29 -2.08", "Cu -0.82 3.75 -2.08", "Cu -0.81 -3.81 -2.08", "Cu -3.00 2.49 -2.08", "Cu -3.00 -2.55 -2.08", "Cu 0.64 1.23 -4.15", "Cu 0.64 -1.29 -4.16", "Cu -1.54 -0.03 -4.16", "Cu 2.82 -0.04 -4.15", "Cu -1.55 2.49 -4.16", "Cu -1.55 -2.55 -4.15"]}, "notes_on_the_results": {"doubts": ["The total energy fell by up to 0.10 eV (2% of the impact's energy). By the end it was only 0.01 eV off."]}, "run_times": ["r²SCAN relaxation in VASP (155 atoms): 2,697 s on 32 vCPUs (Intel Xeon).", "single points of a free atom or molecule in VASP, in several spin states (r²SCAN) (1 atoms): 30 s on 16 vCPUs (AMD EPYC).", "a leg of a r²SCAN trajectory in VASP (156 atoms): 5,691 s on 32 vCPUs (AMD EPYC).", "single points in VASP (r²SCAN, r²SCAN+rVV10, PBEsol, RPBE), 2 runs (155 to 156 atoms): 1,275 to 1,386 s each on 32 vCPUs (AMD EPYC).", "single points of a free atom or molecule in VASP, in several spin states (r²SCAN, r²SCAN+rVV10, PBEsol, RPBE) (1 atoms): 65 s on 16 vCPUs (AMD EPYC).", "r²SCAN single point in VASP, with Bader's charges by critic2 (155 atoms): 992 s on 32 vCPUs (Intel Xeon).", "single point in VASP (r²SCAN), 2 runs (155 to 156 atoms): 2,181 to 2,319 s each on 32 vCPUs (AMD EPYC, Intel Xeon)."]}